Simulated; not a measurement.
{"series": "The resistivity of foreign atoms on the Ir site of Al3Ir", "what_changes": "the foreign element", "about": "These values are gathered from the members' own records, and the series may have further members that aren't given here. A pair of members is compared in the methods that have both. The methods disagree on it if two put it in opposite orders, each by more than any stated margin, and it's otherwise too close to tell if one is within that margin. Signs are counted likewise. A percentage is null where the mean size is within the margin. Agreement between methods doesn't show that they're right.", "quantities": [{"quantity": "the added resistivity in the dilute limit, in µΩ·cm per at.%, as a mean over directions", "methods_and_checks": ["The cold residual resistivity of a lone relaxed defect, by plane-wave PAW DFT, with no spin–orbit coupling. This method passed its lab check on elemental metals. The main method differed from the measured residual resistivities of 67 solutes and vacancies, in 12 elemental metals, by 30% on average, where our limit for passing is 35%. The 6 vacancies were off by a factor of 1.6 on average (5 too high), and the 12 solutes in cobalt by a factor of 1.6 on average (11 too low). The worst was a magnetic solute, too low by a factor of 4.9 in r²SCAN, but within a quarter in three other functionals. The main method differed from 6 less certain values, among them Ru's only two, by a factor of 2.3 on average. We found no measurement for Rh, Ir or a compound."], "members": [{"member": "C begun on the Ir site, with a host atom displaced", "note": "In our separate runs, at a narrower smearing, this cold crystal has imaginary harmonic phonons in PBEsol and RPBE, though not in r²SCAN. The small cell's value is 19% lower, so the large one's may not have converged. A host atom has moved 2.42 Å from its site, so the name says only how the defect began, and the method is less reliable for it. Its r²SCAN energy of formation is about 1.1 eV lower than in the small cell, and so may not have converged. Even the large cell's outer half moves by 0.07 Å (rms), where under 0.01 is usual, so the defect's resistivity and energy may depend on the cell.", "r²SCAN": 104.0, "PBEsol": 93.1, "RPBE": 93.2, "LAK": 102.0}, {"member": "N bound to a vacancy on the Ir site", "note": "In our separate runs, at a narrower smearing, this cold crystal has imaginary harmonic phonons in PBEsol and RPBE, though not in r²SCAN. A host atom has moved 0.68 Å from its site, so the name says only how the defect began, and the method is less reliable for it. Its r²SCAN energy of formation is about 0.6 eV lower than in the small cell, and so may not have converged. Even the large cell's outer half moves by 0.05 Å (rms), where under 0.01 is usual, so the defect's resistivity and energy may depend on the cell.", "r²SCAN": 88.6, "PBEsol": 74.7, "RPBE": 77.6, "LAK": 87.5}, {"member": "O bound to a vacancy on the Ir site", "note": "In our separate runs, at a narrower smearing, this cold crystal has imaginary harmonic phonons in PBEsol and RPBE, though not in r²SCAN. A host atom has moved 0.67 Å from its site, so the name says only how the defect began, and the method is less reliable for it. Its r²SCAN energy of formation is about 0.4 eV lower than in the small cell, and so may not have converged. Even the large cell's outer half moves by 0.04 Å (rms), where under 0.01 is usual, so the defect's resistivity and energy may depend on the cell.", "r²SCAN": 91.9, "PBEsol": 72.7, "RPBE": 76.0, "LAK": 91.2}, {"member": "Cl begun on the Ir site, with a host atom displaced", "note": "In our separate runs, at a narrower smearing, this cold crystal has imaginary harmonic phonons in PBEsol and RPBE, though not in r²SCAN. The small cell's value is 39% lower, so the large one's may not have converged. A host atom has moved 1.13 Å from its site, so the name says only how the defect began, and the method is less reliable for it. Even the large cell's outer half moves by 0.07 Å (rms), where under 0.01 is usual, so the defect's resistivity and energy may depend on the cell.", "r²SCAN": 168.0, "PBEsol": 130.0, "RPBE": 133.0, "LAK": 165.0}], "agreement": {"margin": 0.1, "all methods": {"on_each_member's_sign": {"agree": 4, "disagree": 0}, "on_each_pair's_order": {"agree": 5, "disagree": 1}}, "PBEsol against r²SCAN": {"on_each_member's_sign": {"agree": 4, "disagree": 0}, "on_each_pair's_order": {"agree": 5, "disagree": 1}, "mean_difference": -20.5, "mean_absolute_difference_as_percent_of_the_mean_size": 18.1, "mean_absolute_difference_in_changes_between_members_as_percent_of_their_mean_size": 34.6}, "RPBE against r²SCAN": {"on_each_member's_sign": {"agree": 4, "disagree": 0}, "on_each_pair's_order": {"agree": 5, "disagree": 1}, "mean_difference": -18.2, "mean_absolute_difference_as_percent_of_the_mean_size": 16.1, "mean_absolute_difference_in_changes_between_members_as_percent_of_their_mean_size": 31.0}, "LAK against r²SCAN": {"on_each_member's_sign": {"agree": 4, "disagree": 0}, "on_each_pair's_order": {"agree": 6, "disagree": 0}, "mean_difference": -1.7, "mean_absolute_difference_as_percent_of_the_mean_size": 1.5, "mean_absolute_difference_in_changes_between_members_as_percent_of_their_mean_size": 3.1}}}]}